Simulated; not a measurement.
{"formula": "Sc2CrFeSi2C", "space_group": "Cm", "property": "magnetic moments under pressure", "method": {"name": "r²SCAN, from cells of slightly less and more volume with the shape and atoms relaxed, at 0 K", "program": "dft", "known_error": "In our tests of r²SCAN on three strongly magnetic metals, the net moment's fall with pressure was within 12% of the measured one in two of them, but three times too small in YFe₂, and in 29 crystals whose d ln m/d ln V was 1 or more, another meta-GGA found no magnetic order in half, and typically differed by a factor of two in the rest."}, "notes": ["The remaining notes are on the crystal's structure and ground state.", "r²SCAN puts the magnetic metals Cr, Fe and Co too low in energy beside many of their compounds, so one that has been made can seem unstable, most of all where that element is among its competing phases.", "r²SCAN can give a metal moments that are too large, or that the real one lacks, and can choose the wrong order."], "values": {"log_moment_slope_with_log_volume": 2.09, "hydrostatic_bulk_modulus_GPa": 138}, "structure": {"cell": {"a": 10.272, "b": 3.617, "c": 6.591, "beta": 125.91}, "sites": [["Sc", "2a", 0, 0, 0], ["Sc", "2a", 0.1317, 0, 0.5715], ["Cr", "2a", 0.3628, 0, 0.2025], ["Fe", "2a", 0.7715, 0, 0.375], ["Si", "2a", 0.4211, 0, 0.6128], ["Si", "2a", 0.7037, 0, 0.9571], ["C", "2a", 0.5657, 0, 0.2867]], "relaxed_in": "r²SCAN", "starting_structure": "a calculated one from the Open Quantum Materials Database"}, "ground_state": {"method": "r²SCAN", "program": "dft", "energy_above_hull_meV_per_atom": 17, "magnetic_order": "antiferromagnetic"}, "notes_on_the_results": {"notes": ["With 2% less and more volume (steps of 0.02 in ln V), and the shape and atoms relaxed, in the same magnetic order, the pressure changes by +2.89 and −2.63 GPa, which is a bulk modulus of 138 GPa. Each 1% of volume changes a by 0.33%, b by 0.32% and c by 0.40%, and the angles too.", "The integral of the spin density's size, which is 0.53 μB per atom, changes by −4.07% when squeezed and by +4.27% when stretched, so d ln m/d ln V is 2.09."]}, "run_times": {"this_property": ["r²SCAN relaxation in a fixed cell, 7 runs (14 atoms, 480 k-points, spin-polarised): from 42 s (2 steps) to 85 s (5 steps) on 16 vCPUs (AMD EPYC), summing to 7.8 min."]}}